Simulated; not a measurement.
{"formula": "Na3Mn2PuS6", "space_group": "C2/m", "property": "plasma frequency and Fermi velocity", "method": {"name": "r²SCAN", "program": "The DFT code and BoltzTraP2 26.3.1", "known_error": "In our tests on 28 metals, its plasma frequencies missed the measured ones by 13% in the median and were mostly too high, most of all in the magnets Fe and FeSn, at 1.7 and 2.6 times the measured."}, "notes": ["BoltzTraP2 interpolated the bands from 1902 irreducible k-points. The sums over the Fermi surface are at 300 K, without spin–orbit coupling. The plasma frequency is Drude's, unscreened. All electrons are taken to have one mean free path λ, which isn't calculated. Correlations that make electrons heavier are left out.", "In reality an actinide's 5f bands are much changed by spin–orbit coupling and by correlation, which are left out, so these figures are only a rough guide wherever those bands reach the Fermi level.", "These are the figures of the magnetic order that is given, and can change much with that order.", "The remaining notes are on the crystal's structure and ground state.", "A partly filled 5f shell has several states in r²SCAN, and a calculation can end in one that is up to 0.1 eV per atom above the lowest, with another gap and another ranking of the magnetic orders.", "r²SCAN puts the filled 5f levels of plutonium too high and the empty ones too low, which can close a gap, and then makes its magnetic order unreliable.", "Without a U, r²SCAN can turn an insulating sulfide or selenide with moments into a metal, as r²SCAN did GaV₄S₈ in our tests, though most such metals had no gap in HSE06 either.", "r²SCAN can give a metal moments that are too large, or that the real one lacks, and can choose the wrong order."], "caution": "Some of these results are doubtful; see the notes after them.", "values": {"plasma_frequency_eV": 0.88, "rms_fermi_velocity_1e5_m_per_s": 1.66, "resistivity_times_mean_free_path_1e-16_ohm_m2": 112, "lowest_plasma_frequency_eV": 0.5, "highest_plasma_frequency_eV": 1.14, "resistivity_times_mean_free_path_along_best_axis_1e-16_ohm_m2": 73.6, "resistivity_times_mean_free_path_along_worst_axis_1e-16_ohm_m2": 287, "spin_polarisation_of_current_percent": 100}, "structure": {"cell": {"a": 6.435, "b": 11.478, "c": 6.938, "beta": 107.83}, "sites": [["Na", "2a", 0, 0, 0], ["Na", "4g", 0, 0.3343, 0], ["Mn", "4h", 0, 0.1646, 0.5], ["Pu", "2d", 0, 0.5, 0.5], ["S", "4i", 0.2283, 0, 0.7218], ["S", "8j", 0.2533, 0.326, 0.7128]], "relaxed_in": "r²SCAN", "starting_structure": "a calculated one from the Alexandria database"}, "ground_state": {"method": "r²SCAN", "program": "dft", "energy_above_hull_meV_per_atom": 28, "magnetic_order": "ferromagnetic", "kind_of_order_is_decided_in_this_method": false}, "notes_on_the_results": {"notes": ["The plasma frequency is 1.14 eV along a, 0.89 along b and 0.50 normal to the ab plane, with a root mean square of 0.88.", "The resistivity times λ is 73.6 × 10⁻¹⁶ Ω m² along a, 103 along b and 287 normal to the ab plane, with a harmonic mean of 112.", "The mean plasma frequency is 0.88 eV for the majority spin and 0.00 eV for the minority spin, which add in squares. In these sums the two spins have 0.22 and 0.00 states per eV and atom. With one relaxation time, the current's spin polarisation is 100%, in favour of the majority spin.", "In this method it has few carriers, whose number rests on a slight overlap of the bands, so these figures are only rough.", "The remaining notes are on the crystal's structure and ground state.", "The ground state's moments on plutonium are the spins alone, without the orbital moments that spin–orbit coupling brings. The real moments on plutonium, and their order, may be quite different, or they may vanish.", "The magnetic order is undecided, since the lowest states are too close to rank with confidence.", "Spin–orbit coupling takes the ground state's density of states at the Fermi level from 0.24 to 0.33 per eV per atom."]}, "run_times": {"this_property": ["r²SCAN single point with band energies, 11 runs (12 atoms, 450 k-points, spin-polarised): from 92 s (bands at 100 k-points) to 3.3 min (bands at 476 k-points) on 16 vCPUs (Intel Xeon), summing to 28 min.", "BoltzTraP2, band interpolation and Boltzmann transport, 4 runs (12 atoms, 6 bands): from 2 s (100 irreducible k-points) to 17 s (1,902 irreducible k-points) on 4 vCPUs (AMD EPYC), summing to 26 s.", "Together these used 7.4 vCPU-hours."]}}